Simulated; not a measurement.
{"formula": "Co3RhPt4", "space_group": "Pmma", "property": "orbital make-up of the electronic states", "method": {"name": "r²SCAN, with Löwdin's projections of the states", "program": "our DFT code", "known_error": "In our tests on 61 crystals, our DFT code and VASP agreed within 0.05 eV on a centre and 1 point on a share nine times in ten, but another choice of orbitals often changes a share by 10 to 60% of itself, and typically moves a centre by 0.1 eV, or by 0.3 for an early metal's d and 0.7 for a metal's p."}, "notes": ["Our DFT code projects the states on free atoms' orbitals, made orthogonal by Löwdin's method, and our own script averages over energy, so counts and shares are approximate.", "A shell's centre is the mean energy of the middle 80% of its filled states, over all its element's atoms, and its marks are the means around their 10% and 90% points. Its count includes its share of the bonds, so a formally empty shell has one too.", "Energies are from the Fermi level, and states are counted down to −12 eV. A shell may have gaps between its marks, so its centre is a mean and needn't be a level. Weight in a distant band can pull a mark far out, and the centre too.", "Densities of states are of both spins, and are converged to about 5%, except beside narrow peaks and in dips. Those at the Fermi level are averaged over about 0.1 eV, so beside a steep edge they take in its tail.", "The rest of the states lies in shells that aren't named, such as most elements' outer s, or in no orbital, as between the atoms. Most metals' empty p shells aren't projected on, so their neighbours' counts and shares take in part of that weight.", "These states are calculated without spin–orbit coupling, which would split Pt 5d.", "The remaining notes are on the crystal's structure and ground state.", "r²SCAN puts the magnetic metals Cr, Fe and Co too low in energy beside many of their compounds, so one that has been made can seem unstable, most of all where that element is among its competing phases.", "The magnetic orders were compared without spin–orbit coupling, which is strong on Rh, and can change which is lowest.", "r²SCAN can give a metal moments that are too large, or that the real one lacks, and can choose the wrong order."], "values": {"filled_shells": {"Co 3d": {"electrons_per_atom": 7.6, "centre_eV": -2.91, "lower_mark_eV": -5.2, "upper_mark_eV": -0.8}, "Rh 4d": {"electrons_per_atom": 8.3, "centre_eV": -3.03, "lower_mark_eV": -6.0, "upper_mark_eV": -0.7}, "Pt 5d": {"electrons_per_atom": 9.0, "centre_eV": -3.82, "lower_mark_eV": -6.2, "upper_mark_eV": -1.2}}, "states_at_the_fermi_level_per_eV_per_atom": 0.8, "mean_states_per_eV_per_atom_in_ranges_from_the_fermi_level": {"−1.5 to 0 eV": 1.11, "−0.3 to 0 eV": 0.75, "0 to 0.3 eV": 0.95, "0 to 1.5 eV": 0.92}, "shares_at_the_fermi_level_percent": {"Co 3d": 44, "Pt 5d": 28, "Rh 4d": 19, "the rest": 10}, "states_at_the_fermi_level_per_eV_per_atom_of_its_element": {"Co 3d": 0.93, "Rh 4d": 1.2, "Pt 5d": 0.44}}, "structure": {"cell": {"a": 8.767, "b": 5.369, "c": 4.682}, "sites": [["Co", "2a", 0, 0, 0], ["Co", "2e", 0.25, 0, 0.3248], ["Co", "2f", 0.25, 0.5, 0.3234], ["Rh", "2b", 0, 0.5, 0], ["Pt", "4h", 0, 0.2463, 0.5], ["Pt", "4k", 0.25, 0.2497, 0.8349]], "relaxed_in": "r²SCAN", "starting_structure": "a calculated one from the Alexandria database"}, "ground_state": {"method": "r²SCAN", "program": "our DFT code", "energy_above_hull_meV_per_atom": 26, "magnetic_order": "ferromagnetic"}, "notes_on_the_results": {"notes": ["Within 1.5 eV of the Fermi level the density of states, per eV and atom and averaged over about 0.1 eV, is highest (1.61) at −1.30 eV. Within 1.5 eV of the Fermi level it is lowest (0.34) at the upper end of that range."]}, "run_times": {"this_property": ["Our DFT code, r²SCAN single point with density of states (16 atoms, 224 k-points, 1,344-point k-mesh for the density of states, spin-polarised): 3.7 min on 16 vCPUs (Intel Xeon)."]}}